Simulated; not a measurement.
{"defect": "a dangling bond on Si, backed by two Ge and one Si", "passivant": "Sb in place of the Si", "place": "0.6 Å into the Si₀.₇₅Ge₀.₂₅ from interface 4, the lower (001) face of Si₀.₇₅Ge₀.₂₅ under SiO₂", "stack": "HfO₂/SiO₂ on Si₀.₇₅Ge₀.₂₅(001)", "series": ["one dangling bond's passivants (at H116, a dangling bond on Si, backed by two Ge and one Si) in a stack of HfO₂/SiO₂ on Si₀.₇₅Ge₀.₂₅(001), by the passivant", "Sb in place of the Si on the dangling bonds in a stack of HfO₂/SiO₂ on Si₀.₇₅Ge₀.₂₅(001)"], "model": "The clean cell has 289 atoms and is 10.9 × 10.9 Å in the plane. It repeats 16 Å of Si₀.₇₅Ge₀.₂₅, 6 Å of amorphous SiO₂, 10 Å of amorphous HfO₂ and 6 Å of amorphous SiO₂, with no vacuum. The cell is a periodic stack of 16 Å of Si₀.₇₅Ge₀.₂₅(001), at Si's r²SCAN lattice in the plane, and 10 Å of amorphous HfO₂, of about 9.5 g/cm³, with 6 Å of amorphous SiO₂ between them on each side. The alloy is ordered, and its outermost plane on each face is all Si. The channel's two faces have 24 Si–O and 4 Si–H bonds, and 2 Si–Si between their own atoms. The film has just enough oxygen to close every shell. The learned potentials NEP89 and PET-MAD melted the film and cooled it over about 160 ps, with restraints that kept the faces' chosen bonds, the layers and a small dipole, and kept it from crystallising. It was chosen from several such quenches for a clean gap and a weak field in the channel, in r²SCAN, as HfO₂/SiO₂ on Si(001), whose elements were then changed. r²SCAN made and undid 12 defects in it, to let it settle, and relaxed its atoms and its period. A real interface has many local structures, and this is only one model.", "method": "Plane-wave PAW DFT in our DFT code, with waves that fade out about a cutoff of 510 eV and end at 561, the one k-point (¼, ¼, ¼) and 0.01 eV of Gaussian smearing. The meta-GGA r²SCAN and the screened hybrid HSE06 each relaxed all the atoms, at a fixed lattice. The learned potential PET-MAD, which knows no charge, relaxed 11 starts of the bare defect and 16 with the passivant, and proposed their forms. Rough neutral single points, and then the relaxed states' orbitals, suggested which charges could be stable with the Fermi level between about -1.6 and 2.5 eV on HSE06's scale below. No charge past ±4 was tried, nor past ±2 in a cell that differs from the clean one only by an O atom or an added H. r²SCAN relaxed the likeliest forms, and any that were built by rule, with the charge +1, 0 or −1 when bare and 0, −1 or −2 with the passivant. HSE06 relaxed the lowest of them, and further starts. Each charge's lowest state was then solved again with a free spin and a search for lower electronic states. A charge counts only if it stays at the defect, and its periodic images are removed by this study's own solution of Komsa and Pasquarello's model for layered dielectrics. The single points are only of the charges that HSE06 holds. So small a cell can't show a shallow level. A layer's band edges are calculated apart, in the same functional on a k-mesh, and lined up by the potential at its inner atoms. They are the bulk material's, and lack a thin layer's confinement, though a monolayer's are those of the lone sheet. A crystal's have r²SCAN's shift from spin–orbit coupling, which nothing else has, and a glass's lie in the tails of its bands. No energy has vibrations or temperature.", "known_errors": "Against 10 measured activation energies of H₂'s reaction with dangling bonds and of the H's loss, with zero-point terms, HSE06 was 0.35 eV off on average (16% of their size). That missed our marks, but beat predicting no change between like cases. The others' mean misses were: HISS 0.36 eV (17%), r²SCAN 0.39 eV (18%). At the Si and Ge of a channel, its barriers counted from H₂ in the gas were on average 0.33 eV too low (21%), and its energies to free an H atom 0.48 eV too high (18%). Some of the measured barriers count from H₂ dissolved in the oxide, which could move that first error by 0.1 eV (6%) either way. Those are all in Si, SiGe, SiC or SiO₂, and no other material's, passivant's or step's energy was checked. r²SCAN's anharmonic X–H stretches were on average 2.6% from 12 measured ones, some of them on free surfaces. That failed our check, as it did no better between like cases than predicting no change. Against 10 measured levels of dangling bonds at Si and SiC under SiO₂, HSE06 was 0.58 eV off on average (28% of the gap). That failed our check, as it did no better between like cases than predicting no change. On Si its +1/0 levels were on average 0.31 eV too low (28%), and its 0/−1 levels 0.13 eV too high (12%). On SiC those of a C adatom over a second-layer C, which may not be the measured centre, were 2.01 eV too high (62%). Against 46 measured levels of main-group defects in bulk crystals, placed in the middle of such stacks' channels, HSE06 gave a value for 43, and was 0.13 eV off on average (7% of the gap). That missed our marks, but beat predicting no change between like cases. Against 24 measured levels of transition metals placed likewise, HSE06 was 0.18 eV off on average (13% of the gap). That passed our check. Against 9 measured levels in insulators, which are less surely assigned, HSE06 gave a value for 7, and was 0.54 eV off on average (8% of the insulator's calculated gap), mostly too low. That missed our marks, but beat predicting no change between like cases. Against 36 measured valence offsets at insulators, HSE06 was 0.73 eV off on average (36% of their size), mostly too low. That missed our marks, but beat predicting no change between like cases. HSE06's isotropic hyperfine couplings were a median of 22% from 9 measured ones. That missed our marks, but beat predicting no change between like cases. This stack's HSE06 barrier for holes from amorphous HfO₂ into amorphous SiO₂, as a mean over its interfaces, is 0.54 eV (53%) under the median of 2 laboratories' measurements. A 4×4 k-mesh moved r²SCAN's formation energies of seven defects by up to 0.03 eV (about 1%) in a stack on Si that is 12 Å wide, and a Si vacancy's by 0.18 eV (about 5%) in one of 11 Å. The search for forms had one round unless the method says two, and it can miss a lower one, above all in a glass. After one round, a harder search put some charge over 0.1 eV lower in r²SCAN in 18 of 70 random defects, by 0.55 eV on average (19% of those formation energies) and up to 1.3. After two, a third round did so in 8 of 50 others, by 0.47 eV on average (23% of those formation energies) and up to 1.0. A state with fewer than two unpaired electrons had our DFT code's light search for lower electronic states, and its standard one lowered none of 180 such states. In 139 defects, VASP's r²SCAN levels on the same structures differed by 0.02 eV on average (0.8% of the first layer's HSE06 gap). In 73 cases drawn at random, a wider search from another seed found a passivated form over 0.1 eV lower in r²SCAN for 21, by up to 3.44 eV (74% of its binding energy). In 69 cases, VASP's r²SCAN binding energy on the same structures differed by 0.03 eV on average (0.5%).", "notes": ["Bare: At a level outside the gap of Si₀.₇₅Ge₀.₂₅, one of the two charges would in time give its carrier to those bands. It stays at the defect here, since this thin cell's gap is wider or its own atoms hold it.", "With the passivant: Other charges were tried only in r²SCAN, which gave none that HSE06 took up. This cell can't show a shallow level."], "conventions": "Edges, levels and orbitals count from each functional's own valence edge of Si₀.₇₅Ge₀.₂₅, where that layer comes nearest to the bare defect. A built-in field makes that edge vary with depth, which moves any energy that changes the charge. A binding energy is what it takes to remove the passivant, and a reaction energy is negative where passivation gives energy off. A solid element has its r²SCAN structure, a dense k-mesh, and no spin unless it's Cr, Mn, Fe, Co or Ni. An energy at an edge or at mid-gap has the Fermi level there in Si₀.₇₅Ge₀.₂₅, and each defect in its lowest held charge. Atoms keep their numbers in the clean stack, added ones follow those, and z runs across the layers. Each near atom is at its periodic image nearest the defect, so a bond may cross the cell's edge. An IAO charge is an atom's charge in our DFT code's intrinsic atomic orbitals.", "band_edges_eV": {"HSE06": {"Si₀.₇₅Ge₀.₂₅": {"valence": 0.0, "conduction": 0.91}, "amorphous HfO₂": {"valence": -3.5, "conduction": 2.05}, "amorphous SiO₂": {"valence": -4.07, "conduction": 3.4}}, "HISS": {"Si₀.₇₅Ge₀.₂₅": {"valence": 0.0, "conduction": 1.17}, "amorphous HfO₂": {"valence": -3.94, "conduction": 2.42}, "amorphous SiO₂": {"valence": -4.61, "conduction": 3.93}}, "TASK": {"Si₀.₇₅Ge₀.₂₅": {"valence": 0.0, "conduction": 0.84}, "amorphous HfO₂": {"valence": -3.25, "conduction": 2.07}, "amorphous SiO₂": {"valence": -3.86, "conduction": 4.64}}, "r²SCAN": {"Si₀.₇₅Ge₀.₂₅": {"valence": 0.0, "conduction": 0.57}, "amorphous HfO₂": {"valence": -2.99, "conduction": 1.46}, "amorphous SiO₂": {"valence": -3.46, "conduction": 2.9}}, "G₀W₀ from HSE06, in the bulk crystal, on HSE06's scale, with no like correction to the defect's levels": {"known_error": "G₀W₀'s edges aren't shown to be better than the hybrids'. It has no vertex terms or vibrations, its gap of Si is 1.41 eV, or 26% over the 1.12 measured at room temperature, and a start from r²SCAN made seven crystals' gaps 6 to 15% narrower.", "Si₀.₇₅Ge₀.₂₅": {"valence": -0.55, "conduction": 0.63}}}, "reaction_energy_at_mid-gap_eV": {"exchanging atoms with rhombohedral Sb and Si": {"HSE06": -1.05, "HISS": -1.13, "r²SCAN": -1.04}}, "effect on the gap of Si₀.₇₅Ge₀.₂₅": {"bare, it has a deep level in the gap; with the passivant, it is neutral across the gap": ["HSE06", "HISS", "r²SCAN"]}, "lowest_held_charges_as_the_Fermi_level_rises_through_that_gap": {"bare": {"HSE06": ["0", "−1"], "HISS": ["0", "−1"], "TASK": ["0", "−1"], "r²SCAN": ["0", "−1"]}, "passivated": {"HSE06": ["0"], "HISS": ["0"], "r²SCAN": ["0"]}}, "charge_transition_levels_eV": {"bare": {"+1/0": {"HSE06": -0.3, "HISS": -0.25, "TASK": -0.45}, "0/−1": {"HSE06": 0.49, "HISS": 0.81, "TASK": 0.43, "r²SCAN": 0.28}}, "passivated": "No deep level was found."}, "agreement_of_the_functionals": {"all_give_the_reaction_with_the_elements_one_sign": true, "all_give_one_effect_on_the_gap": true}, "bare_at_mid-gap_in_HSE06": [{"charge": "0", "net_spin_moment_mu_B": 1, "atoms": [{"atom": "Si6", "bonds_angstrom": {"Ge16": 2.363, "Ge9": 2.365, "Si5": 2.393}, "bond_angles_degrees": [103.6, 106.4, 109.9], "iao_charge": -0.01, "iao_charge_in_the_clean_stack": 0.11}], "largest_move_of_a_host_atom_angstrom": {"within 5 Å": 0.12, "beyond": 0.08}, "hirshfeld_spins": {"Si6": 0.55}, "hyperfine_couplings_MHz": [{"atom": "Si6", "isotope": "Si-29", "isotropic": -297.1, "principal_values": [-434.2, -229.7, -227.4]}, {"atom": "Si21", "isotope": "Si-29", "isotropic": -46.2, "principal_values": [-53.0, -43.4, -42.1]}, {"atom": "Si22", "isotope": "Si-29", "isotropic": -39.2, "principal_values": [-46.0, -36.2, -35.3]}, {"atom": "Si5", "isotope": "Si-29", "isotropic": -11.0, "principal_values": [-23.6, -5.5, -3.7]}], "localised_orbitals": [{"eV": -0.62, "spin": "up", "filling": 1.0, "share_on_the_near_atoms": 0.65, "largest_shares": {"Si6": 0.32, "Ge16": 0.05, "Si21": 0.05}}, {"eV": 0.89, "spin": "down", "filling": 0.0, "share_on_the_near_atoms": 0.74, "largest_shares": {"Si6": 0.39, "Si5": 0.07}}], "included_correction_for_periodic_images_eV": 0.0}], "passivated_in_HSE06": [{"charge": "0", "net_spin_moment_mu_B": 0, "atoms": [{"atom": "Sb290", "bonds_angstrom": {"Ge16": 2.593, "Ge9": 2.596, "Si5": 2.628}, "bond_angles_degrees": [94.1, 95.1, 98.1], "iao_charge": 0.07}], "new_bonds_angstrom": {"Si5–Sb290": 2.63, "Ge9–Sb290": 2.6, "Ge16–Sb290": 2.59}, "largest_move_of_a_host_atom_angstrom": {"within 5 Å": 0.06, "beyond": 0.03}, "included_correction_for_periodic_images_eV": 0.0, "near_atoms_angstrom": {"Sb290": [0.0, 0.0, 0.0], "Ge16": [-0.96, 1.73, 1.68], "Ge9": [1.74, -0.95, 1.68], "Si5": [-1.76, -1.91, 0.38], "O276": [1.2, -0.46, -3.06], "O213": [-0.7, 1.58, -2.87], "O161": [-1.53, -0.84, -2.88], "Si131": [-0.33, 0.09, -3.39], "O111": [2.46, -2.07, -1.22], "O115": [-2.23, -2.56, -1.06], "O117": [-2.42, 2.65, -1.14], "Si1": [3.26, -1.95, 0.23], "Si21": [-2.34, 0.39, 3.03], "Si7": [-2.04, 3.3, 0.31], "Si22": [0.51, -2.4, 3.06], "Si243": [2.53, -1.38, -2.68], "Si13": [-3.57, -0.92, 1.51]}}], "charges_tried_and_not_held_with_the_passivant": {"r²SCAN": {"−1": "an electron lay in the stack's own empty states, wholly or in part", "−2": "an electron lay in the stack's own empty states, wholly or in part"}}, "run_times": ["r²SCAN relaxation in our DFT code, 10 runs (288 to 289 atoms): 196 to 821 s each on 16 vCPUs (AMD EPYC, AMD EPYC 9755, Intel Xeon, Intel Xeon 6975P-C).", "search of the defect's forms with the learned potential PET-MAD, 2 runs (288 atoms): 180 to 240 s each on 16 vCPUs (AMD EPYC).", "r²SCAN single point with a search for lower states in our DFT code, 6 runs (288 to 289 atoms): 196 to 568 s each on 32 vCPUs (AMD EPYC).", "r²SCAN rough single points on the proposed forms in our DFT code, 3 runs (288 atoms): 126 to 409 s each on 16 vCPUs (AMD EPYC, Intel Xeon).", "r²SCAN relaxation in our DFT code, 4 runs (288 atoms): 170 to 898 s each on 32 vCPUs (AMD EPYC, AMD EPYC 9755).", "HSE06 relaxation in our DFT code (289 atoms): 642 s on 32 vCPUs (AMD EPYC).", "HSE06 single point with a search for lower states in our DFT code, 4 runs (288 to 289 atoms): 74 to 87 s each on one H200.", "HSE06 relaxation in our DFT code, 2 runs (288 atoms): 27 to 47 s each on one H200.", "HSE06 relaxation in our DFT code, 2 runs (288 atoms): 25 to 37 s each on one H100.", "HISS single point with a search for lower states in our DFT code, 3 runs (288 atoms): 84 to 104 s each on one H200.", "HISS single point with a search for lower states in our DFT code, 2 runs (288 to 289 atoms): 105 to 119 s each on one H100.", "TASK single point with a search for lower states in our DFT code, 4 runs (288 to 289 atoms): 206 to 634 s each on 32 vCPUs (AMD EPYC).", "r²SCAN single point with a search for lower states in our DFT code (288 atoms): 23 s on one H100.", "HSE06 single point with a search for lower states in our DFT code (288 atoms): 82 s on one H100."]}